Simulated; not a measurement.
{"title": "On InF₃(01-12), one In atom takes 3 NMe₂ in exchange for the surface's halide", "sort": "ligand exchange", "process": "A model of a step in thermal atomic layer etching. Materials and reagents are varied systematically, so this pair needn't be a known or workable etch.", "surface": "InF₃(01-12). The reacting atom is one of the top In atoms, chosen for its low coordination. It starts with 6 F as neighbours, of which no F is terminal.", "notation": "Each energy is that of its equation's right side less the left, so it's negative where energy is released. What isn't in square brackets is a gas. NMe₂ is dimethylamide.", "series": [{"series": "On fluorides and fluorinated surfaces, a metal atom takes 3 NMe₂ in exchange for the surface's halide", "what_changes": "the surface", "here": "InF₃(01-12)"}, {"series": "On InF₃(01-12), one In atom takes 3 of an anionic ligand in exchange for the surface's halide", "what_changes": "the ligand", "here": "NMe₂"}, {"series": "On InF₃(01-12), one In atom takes one NMe₂ after another", "what_changes": "their number", "here": 3}, {"series": "On fluorides and fluorinated surfaces, a metal atom takes as many NMe₂ as its valence", "what_changes": "the surface", "here": "InF₃(01-12)"}], "method": {"slab": "The slab was cut from the crystal, at r²SCAN+rVV10's lattice, as a stoichiometric and nonpolar one whose ending the learned potential PET-MAD chose. Both its sides were relaxed in r²SCAN+rVV10 before its lowest atoms were held. As it relaxed, the face rebuilt itself, so that its top octahedra share edges in pairs, and none has a terminal F. For this record DFT relaxed all but the 24 held atoms of the slab's 96 (In₂₄F₇₂), in a periodic cell of 11.46 by 11.74 Å at 61° (1.17 nm²) that is 30 Å high.", "dft": "Plane-wave PAW DFT in our DFT code, with a cutoff of 570 eV (around which the plane waves fade out), the Γ point alone, Gaussian smearing of 0.02 eV and a dipole correction. Each gas is one molecule in a box, at the same cutoff. Structures were converged on r²SCAN+rVV10's own forces, to 0.03 eV/Å unless a doubt says otherwise, by our optimiser, in which a learned potential only chooses the next point. Each energy is then a single point with a search for lower electronic states, magnetic ones included. The values in HSE06-D3(BJ), rev-vdW-DF2, RPBE and ωB97M-V are such single points on r²SCAN+rVV10's structures, and not those methods' own minima or saddles. RPBE has no dispersion term, so can put a state that dispersion binds, as it does a large adsorbed molecule, far too high.", "search": "Each changed surface was searched with the potential PET-MAD-S 1.6, learned from r²SCAN without spin, with D3(BJ) added, in 432 to 480 relaxations from random starts, short hot dynamics, ligands placed anew and hops of anions. Only forms in which every ligand is whole and bonded to the reacting atom, and no other metal atom has moved by over 1.6 Å, were counted. Those counts include a deeper search, from new starts and with more moves of anions, for the surface with 2 NMe₂ on its In atom and 2 F fewer, the surface with 3 NMe₂ on its In atom and 3 F fewer and the surface without its In atom and 3 F. The vacancy was also searched without the limit on moves, which found nothing over 0.1 eV below the given form. More starts were then made from these states' forms and their relatives' (with other ligands, or more or fewer, on this slab or a like one), and most were first relaxed and ranked with a second learned potential. Such a start led DFT to the given form of [the surface without its In atom and 3 F]. This record's counts and times leave out that ranking, and the starts that weren't kept. Molecules' shapes and spins were searched with the learned potential OrbMol-v2. DFT relaxed the lowest one or few of each, and its own lowest is given. A lower form may exist.", "crystal": "The bulk crystal is InF₃ in the space group R-3c, relaxed in r²SCAN+rVV10, with a 5×5×5 mesh of k-points."}, "known_errors": ["This sort missed our check against the temperatures at which chlorosilanes and TiCl₄ begin to etch fluoride powders, which tests only an order. Over 17 cases, the energy of an atom's whole removal from one flat face in r²SCAN+rVV10 put 28 of 38 like pairs (74%) in the measured order, where the mark was 75% and chance gives 50%. Those cases rest on seven slabs, and no other ligand or sort of surface was tested.", "A search with twice the effort and another seed led DFT to a form of one of the changed surfaces over 0.1 eV lower in 11 of 46 repeated cases (by up to 1.33 eV). Those repeats were made without any deeper search. On halides, slabs with 1.5 to 2.1 times the atoms changed 12 cases' energies by 0.076 eV on average (2.1% of their mean size), and by at most 0.22. VASP, on the same structures and where it found the same total moments, changed 26 cases' energies by 0.035 eV on average (1.3% of their mean size), and by at most 0.18. A finer k-mesh changed 24 cases' energies by 0.007 eV on average (0.2% of their mean size), and by at most 0.08.", "With two or more ligands on the atom, one search alone can miss a far lower form. ", "Molecules and crystals passed our check of the changes between like cases, against measured or tabulated enthalpies, which include the vibrations that these energies lack. r²SCAN+rVV10's mean errors, with their shares of the enthalpies' mean size, were 0.17 eV (5%) for 19 sublimations of halides, 0.10 eV (9%) for 13 gaseous dimers and adducts, 0.31 eV (33%) for 9 gas reactions that each exchange two to four F for Cl (half of it from InF₃ alone) and 0.33 eV (35%) for 4 reactions that form gaseous acetylacetonates. In the first two groups its values mostly lie above the enthalpies. On r²SCAN+rVV10's structures the four shares were 4, 8, 50 and 52% in HSE06-D3(BJ); 11, 10, 39 and 46% in rev-vdW-DF2; 43, 42, 41 and 53% in RPBE; 4, 5, 35 and 24% in ωB97M-V.", "Energies are electronic ones, extrapolated to no smearing, with no zero-point, thermal or entropy terms and no spin–orbit coupling. They hold for this slab and coverage, and the slab's size wasn't varied for this case.", "These are differences between minima. No barrier was calculated, nor any decomposition of the ligands, and each gas is the one written molecule, though some would condense or form larger ones."], "values": [{"quantity": "energy to take up the last ligand from its acid", "definition": "[the surface with 2 NMe₂ on its In atom and 2 F fewer] + HNMe₂ → [the surface with 3 NMe₂ on its In atom and 3 F fewer] + HF", "eV": {"r²SCAN+rVV10": 0.98, "HSE06-D3(BJ)": 0.91, "rev-vdW-DF2": 0.6, "RPBE": 0.92, "ωB97M-V": 0.87}, "agreement": "The 4 methods with dispersion agree on the sign, and span 0.38 eV, or 39% of r²SCAN+rVV10's value. RPBE, without dispersion, has the same sign as r²SCAN+rVV10."}, {"quantity": "energy for the atom to leave with its ligands", "definition": "[the surface with 3 NMe₂ on its In atom and 3 F fewer] → [the surface without its In atom and 3 F] + In(NMe₂)₃", "eV": {"r²SCAN+rVV10": 4.57, "HSE06-D3(BJ)": 4.11, "rev-vdW-DF2": 3.91, "RPBE": 1.3, "ωB97M-V": 4.51}, "agreement": "The 4 methods with dispersion agree on the sign, and span 0.66 eV, or 14% of r²SCAN+rVV10's value. RPBE, without dispersion, has the same sign as r²SCAN+rVV10."}, {"quantity": "energy for the atom to leave as its plain halide", "definition": "[the starting surface] → [the surface without its In atom and 3 F] + InF₃", "eV": {"r²SCAN+rVV10": 4.86, "HSE06-D3(BJ)": 4.41, "rev-vdW-DF2": 3.85, "RPBE": 2.49, "ωB97M-V": 4.68}, "agreement": "The 4 methods with dispersion agree on the sign, and span 1.01 eV, or 21% of r²SCAN+rVV10's value. RPBE, without dispersion, has the same sign as r²SCAN+rVV10."}, {"quantity": "energy of the whole removal from this site", "definition": "[the starting surface] + 3 HNMe₂ → [the surface without its In atom and 3 F] + In(NMe₂)₃ + 3 HF", "eV": {"r²SCAN+rVV10": 6.66, "HSE06-D3(BJ)": 6.01, "rev-vdW-DF2": 5.46, "RPBE": 4.62, "ωB97M-V": 6.41}, "agreement": "The 4 methods with dispersion agree on the sign, and span 1.20 eV, or 18% of r²SCAN+rVV10's value. RPBE, without dispersion, has the same sign as r²SCAN+rVV10."}, {"quantity": "energy of the whole removal from the bulk crystal", "definition": "[one In atom's share of the bulk crystal] + 3 HNMe₂ → In(NMe₂)₃ + 3 HF", "eV": {"r²SCAN+rVV10": 5.47, "HSE06-D3(BJ)": 4.93, "rev-vdW-DF2": 4.55, "RPBE": 4.07, "ωB97M-V": 5.25}, "agreement": "The 4 methods with dispersion agree on the sign, and span 0.92 eV, or 17% of r²SCAN+rVV10's value. RPBE, without dispersion, has the same sign as r²SCAN+rVV10."}, {"quantity": "dimerisation energy of the product", "definition": "2 In(NMe₂)₃ → (In(NMe₂)₃)₂", "eV": {"r²SCAN+rVV10": -2.11, "HSE06-D3(BJ)": -2.04, "rev-vdW-DF2": -1.82, "RPBE": -0.92, "ωB97M-V": -2.2}, "agreement": "The 4 methods with dispersion agree on the sign, and span 0.38 eV, or 18% of r²SCAN+rVV10's value. RPBE, without dispersion, has the same sign as r²SCAN+rVV10."}, {"quantity": "energy to take up the last ligand from another reagent", "definition": "[the surface with 2 NMe₂ on its In atom and 2 F fewer] + Ga(NMe₂)₃ → [the surface with 3 NMe₂ on its In atom and 3 F fewer] + GaF(NMe₂)₂", "eV": {"r²SCAN+rVV10": 0.24, "HSE06-D3(BJ)": 0.22, "rev-vdW-DF2": -0.09, "RPBE": 0.01, "ωB97M-V": 0.17}, "agreement": "The 4 methods with dispersion disagree on the sign, and span 0.33 eV, or 137% of r²SCAN+rVV10's value."}, {"quantity": "energy of the whole removal from this site by that reagent", "definition": "[the starting surface] + 3 Ga(NMe₂)₃ → [the surface without its In atom and 3 F] + In(NMe₂)₃ + 3 GaF(NMe₂)₂", "eV": {"r²SCAN+rVV10": 4.46, "HSE06-D3(BJ)": 3.97, "rev-vdW-DF2": 3.39, "RPBE": 1.88, "ωB97M-V": 4.32}, "agreement": "The 4 methods with dispersion agree on the sign, and span 1.07 eV, or 24% of r²SCAN+rVV10's value. RPBE, without dispersion, has the same sign as r²SCAN+rVV10."}], "notes": ["In the search for the surface with 3 NMe₂ on its In atom and 3 F fewer, the learned potential met a form 1.01 eV below its own lowest, in which a ligand broke up or bonded to another atom than a metal's, and which DFT didn't calculate. That form was passed over, so the state may be metastable.", "With 3 NMe₂, the In atom has moved 2.3 Å from its site, and is already partly removed."], "states": {"about": "All of these are r²SCAN+rVV10's, unless a key names another method. An atom's number is its place in the cell, and a bonded neighbour is any atom within about 1.3 times the sum of the covalent radii. A slab's gap and edges are those of the whole thin slab at its k-points, surface states and underside included, so they aren't the material's own. Where a molecule has no bound empty level, its LUMO is a state of its box. The dipole is the whole cell's, and is positive where its positive end is on top. Numbers differ from state to state. Positions are those of the reacting atom, its ligands and their bonded neighbours, or of the atoms around a vacancy, with the vacuum along +z.", "each": [{"state": "the starting surface", "formula": "In₂₄F₇₂", "bonded_neighbours_Å": {"In22": "F41 2.08, F42 2.08, F74 2.09, F86 2.09, F88 2.10, F91 2.13"}, "bonds_that_tie_it_to_the_surface_Å": {"In22": [2.08, 2.08, 2.09, 2.09, 2.1, 2.13]}, "bader_charges_e": {"In22": 2.23}, "gap_eV": {"r²SCAN+rVV10": 4.75, "HSE06-D3(BJ)": 6.19}, "band_edges_from_the_vacuum_eV": {"r²SCAN+rVV10": {"highest_filled": -9.62, "lowest_empty": -4.87}, "HSE06-D3(BJ)": {"highest_filled": -10.73, "lowest_empty": -4.55}}, "dipole_e_Å": -0.01, "positions_Å": "In22 2.01 -0.08 14.93; F41 0.46 1.10 15.64; F42 1.37 0.62 13.08; F74 3.32 1.38 15.64; F86 3.42 -1.03 13.72; F88 0.45 -1.48 14.90; F91 3.22 -1.28 16.20"}, {"state": "the surface with 2 NMe₂ on its In atom and 2 F fewer", "formula": "In₂₄C₄H₁₂N₂F₇₀", "other_starts_relaxed_by_dft_lie_higher_by_eV": [0.0, 0.33, 0.33], "bonded_neighbours_Å": {"In22": "F89 2.10, F73 2.13, F41 2.14, F86 2.15, N104 2.22, N95 2.28"}, "bonds_that_tie_it_to_the_surface_Å": {"In22": [2.1, 2.13, 2.14, 2.15]}, "ligands'_bonds_to_metal_atoms_Å": ["NMe₂: N95–In22 2.28, N95–In24 2.22", "NMe₂: N104–In21 2.25, N104–In22 2.22"], "rise_from_its_starting_place_Å": 0.23, "bader_charges_e": {"In22": 2.02, "N95": -1.17, "N104": -1.16, "sum over the ligands": -0.84}, "gap_eV": {"r²SCAN+rVV10": 2.34, "HSE06-D3(BJ)": 3.31}, "dipole_e_Å": 0.63}, {"state": "the surface with 3 NMe₂ on its In atom and 3 F fewer", "formula": "In₂₄C₆H₁₈N₃F₆₉", "other_starts_relaxed_by_dft_lie_higher_by_eV": [0.13, 0.26, 0.66], "bonded_neighbours_Å": {"In22": "F72 2.02, F88 2.22, N112 2.20, N94 2.20, N103 2.22"}, "bonds_that_tie_it_to_the_surface_Å": {"In22": [2.22]}, "ligands'_bonds_to_metal_atoms_Å": ["NMe₂: N94–In22 2.20, N94–In24 2.17", "NMe₂: N103–In21 2.18, N103–In22 2.22", "NMe₂: N112–In20 2.16, N112–In22 2.20"], "rise_from_its_starting_place_Å": 1.93, "bader_charges_e": {"In22": 1.85, "N94": -1.19, "N103": -1.17, "N112": -1.17, "sum over the ligands": -1.2}, "gap_eV": {"r²SCAN+rVV10": 2.27, "HSE06-D3(BJ)": 3.26}, "band_edges_from_the_vacuum_eV": {"r²SCAN+rVV10": {"highest_filled": -6.74, "lowest_empty": -4.47}, "HSE06-D3(BJ)": {"highest_filled": -7.43, "lowest_empty": -4.16}}, "dipole_e_Å": 0.21, "positions_Å": "In20 5.38 2.71 15.00; In21 0.01 1.51 14.67; In22 3.07 0.41 16.86; In24 4.31 -2.12 15.09; F72 2.79 0.57 18.85; F88 3.48 -0.22 14.77; N94 4.22 -1.45 17.15; C95 3.57 -2.40 18.08; C96 5.57 -1.17 17.68; H97 2.59 -2.68 17.70; H98 3.45 -1.93 19.06; H99 4.17 -3.30 18.17; H100 6.17 -2.08 17.71; H101 5.50 -0.76 18.70; H102 6.08 -0.44 17.05; N103 0.90 0.51 16.39; C104 0.20 1.02 17.60; C105 0.55 -0.93 16.22; H106 0.43 2.07 17.75; H107 0.53 0.47 18.48; H108 -0.88 0.91 17.48; H109 0.99 -1.32 15.30; H110 -0.53 -1.07 16.18; H111 0.92 -1.52 17.07; N112 4.24 2.26 16.78; C113 5.17 2.28 17.95; C114 3.20 3.29 17.03; H115 6.02 1.63 17.76; H116 4.64 1.94 18.84; H117 5.54 3.30 18.10; H118 2.50 3.34 16.20; H119 3.65 4.28 17.15; H120 2.67 3.04 17.96"}, {"state": "HNMe₂", "formula": "C₂H₇N", "bonded_neighbours_Å": {"H1": "N2 1.01"}, "bader_charges_e": {"H1": 0.34, "N2": -1.03}}, {"state": "HF", "formula": "HF", "bonded_neighbours_Å": {"H1": "F2 0.92"}, "bader_charges_e": {"H1": 0.72, "F2": -0.72}}, {"state": "the surface without its In atom and 3 F", "formula": "In₂₃F₆₉", "other_starts_relaxed_by_dft_lie_higher_by_eV": [0.22, 0.49, 0.71, 0.75], "bonded_neighbours_Å": {"F41": "In21 2.05, In8 2.10", "In21": "F40 1.93, F34 2.05, F41 2.05, F81 2.09, F69 2.09", "F40": "In21 1.93", "F84": "In9 2.07, In23 2.17", "F72": "In20 2.10, In17 2.14", "In23": "F59 2.07, F75 2.09, F68 2.10, F87 2.10, F74 2.15, F84 2.17", "F87": "In23 2.10, In9 2.14", "In9": "F84 2.07, F77 2.09, F82 2.10, F88 2.10, F43 2.10, F87 2.14"}, "gap_eV": {"r²SCAN+rVV10": 3.93, "HSE06-D3(BJ)": 5.39}, "dipole_e_Å": -0.36, "positions_Å": "In9 -5.19 -0.58 14.92; In21 -0.12 1.24 14.42; In23 -7.16 -3.26 14.96; F40 -0.06 1.31 16.34; F41 1.30 0.51 13.12; F72 3.00 3.24 15.85; F84 -6.94 -1.30 14.07; F87 -6.02 -2.05 16.24"}, {"state": "In(NMe₂)₃", "formula": "InC₆H₁₈N₃", "bonded_neighbours_Å": {"In1": "N2 2.04, N11 2.04, N20 2.04"}, "bader_charges_e": {"In1": 1.54, "N2": -1.21, "N11": -1.2, "N20": -1.2}, "homo_lumo_gap_eV": {"r²SCAN+rVV10": 2.92, "HSE06-D3(BJ)": 3.79}, "positions_Å": "In1 9.31 7.89 9.99; N2 8.35 8.43 11.70; C3 7.01 7.98 12.01; C4 9.11 8.75 12.89; H5 6.45 8.77 12.53; H6 7.00 7.10 12.66; H7 6.47 7.73 11.10; H8 9.22 7.90 13.58; H9 8.60 9.55 13.46; H10 10.10 9.12 12.64; N11 11.35 7.91 9.96; C12 12.13 7.30 11.01; C13 12.06 7.97 8.71; H14 11.57 7.25 11.94; H15 13.05 7.88 11.19; H16 12.46 6.27 10.76; H17 11.46 8.46 7.94; H18 12.99 8.55 8.83; H19 12.36 6.98 8.32; N20 8.31 8.05 8.22; C21 8.65 7.25 7.07; C22 6.93 8.48 8.20; H23 8.52 7.83 6.14; H24 8.03 6.35 6.97; H25 9.70 6.94 7.10; H26 6.21 7.64 8.19; H27 6.73 9.07 7.29; H28 6.70 9.11 9.06"}, {"state": "InF₃", "formula": "InF₃", "bonded_neighbours_Å": {"In1": "F4 1.92, F3 1.92, F2 1.92"}, "bader_charges_e": {"In1": 2.05, "F4": -0.68}}, {"state": "(In(NMe₂)₃)₂", "formula": "In₂C₁₂H₃₆N₆", "other_starts_relaxed_by_dft_lie_higher_by_eV": [0.06], "bonded_neighbours_Å": {"In1": "N20 2.06, N11 2.08, N2 2.23, N48 2.23", "In29": "N39 2.05, N30 2.07, N48 2.22, N2 2.23"}, "bader_charges_e": {"In1": 1.63, "In29": 1.63, "N48": -1.2}}, {"state": "Ga(NMe₂)₃", "formula": "GaC₆H₁₈N₃", "bonded_neighbours_Å": {"Ga1": "N11 1.81, N20 1.81, N2 1.81"}, "bader_charges_e": {"Ga1": 1.65, "N20": -1.27}}, {"state": "GaF(NMe₂)₂", "formula": "GaC₄H₁₂N₂F", "bonded_neighbours_Å": {"Ga1": "F2 1.76, N3 1.79, N12 1.79"}, "bader_charges_e": {"Ga1": 1.75, "F2": -0.75, "N12": -1.28}}]}, "run_times": ["r²SCAN+rVV10 relaxation in our DFT code, with the learned potential PET-MAD choosing the steps, 19 runs (92 to 120 atoms): 27 to 169 s each on 16 vCPUs (AMD EPYC, AMD EPYC 9755, Intel Xeon).", "r²SCAN+rVV10 single point in our DFT code, with a search for lower electronic states, 19 runs (92 to 120 atoms): 34 to 165 s each on 16 vCPUs (AMD EPYC, AMD EPYC 9755, Intel Xeon).", "search for low forms with the learned potential PET-MAD and D3(BJ), 9 runs (92 to 120 atoms): 907 to 2,799 s each on 16 vCPUs (AMD EPYC, Intel Xeon).", "search for low forms with the learned potential PET-MAD and D3(BJ) (96 atoms): 1,426 s on 32 vCPUs (AMD EPYC).", "rev-vdW-DF2 single point in our DFT code, with a search for lower electronic states, 5 runs (92 to 120 atoms): 29 to 144 s each on 16 vCPUs (AMD EPYC, AMD EPYC 9755, Intel Xeon).", "RPBE single point in our DFT code, with a search for lower electronic states, 5 runs (92 to 120 atoms): 19 to 54 s each on 16 vCPUs (AMD EPYC, AMD EPYC 9755).", "HSE06-D3(BJ) single point in our DFT code, with a search for lower electronic states, 2 runs (92 to 96 atoms): 15 s each on one H200.", "ωB97M-V single point in our DFT code, with a search for lower electronic states, 2 runs (92 to 96 atoms): 20 to 52 s each on one H200.", "HSE06-D3(BJ) single point in our DFT code, with a search for lower electronic states, 2 runs (112 to 120 atoms): 394 to 470 s each on 16 vCPUs (Intel Xeon).", "ωB97M-V single point in our DFT code, with a search for lower electronic states, 2 runs (112 to 120 atoms): 1,115 to 1,284 s each on 16 vCPUs (Intel Xeon).", "search for a molecule's low forms with the learned potential OrbMol-v2, 7 runs (2 to 55 atoms): 16 to 444 s each on 8 vCPUs (AMD EPYC, Intel Xeon).", "r²SCAN+rVV10 relaxation of a molecule in our DFT code, with the learned potential OrbMol-v2 choosing the steps, 8 runs (2 to 56 atoms): 12 to 329 s each on 16 vCPUs (AMD EPYC, Intel Xeon).", "r²SCAN+rVV10 single point of a molecule in our DFT code, with a search for lower electronic states, 3 runs (2 to 10 atoms): 32 to 39 s each on 8 vCPUs (AMD EPYC).", "rev-vdW-DF2 single point of a molecule in our DFT code, with a search for lower electronic states, 3 runs (2 to 10 atoms): 18 to 26 s each on 8 vCPUs (AMD EPYC).", "RPBE single point of a molecule in our DFT code, with a search for lower electronic states, 3 runs (2 to 10 atoms): 9 to 13 s each on 8 vCPUs (AMD EPYC).", "HSE06-D3(BJ) single point of a molecule in our DFT code, with a search for lower electronic states, 3 runs (2 to 10 atoms): 19 to 29 s each on 8 vCPUs (AMD EPYC).", "ωB97M-V single point of a molecule in our DFT code, with a search for lower electronic states, 3 runs (2 to 10 atoms): 58 to 83 s each on 8 vCPUs (AMD EPYC).", "HSE06-D3(BJ) single point in our DFT code, with a search for lower electronic states (92 atoms): 12 s on one H100.", "ωB97M-V single point in our DFT code, with a search for lower electronic states (92 atoms): 25 s on one H100.", "r²SCAN+rVV10 single point of a molecule in our DFT code, with a search for lower electronic states, 5 runs (20 to 56 atoms): 36 to 96 s each on 16 vCPUs (AMD EPYC, Intel Xeon).", "rev-vdW-DF2 single point of a molecule in our DFT code, with a search for lower electronic states, 4 runs (20 to 56 atoms): 24 to 42 s each on 16 vCPUs (AMD EPYC).", "RPBE single point of a molecule in our DFT code, with a search for lower electronic states, 4 runs (20 to 56 atoms): 15 to 27 s each on 16 vCPUs (AMD EPYC).", "HSE06-D3(BJ) single point of a molecule in our DFT code, with a search for lower electronic states, 4 runs (20 to 56 atoms): 11 to 15 s each on one H200.", "ωB97M-V single point of a molecule in our DFT code, with a search for lower electronic states, 4 runs (20 to 56 atoms): 17 to 29 s each on one H200.", "r²SCAN+rVV10 single point of the bulk crystal in our DFT code, with a search for lower electronic states (8 atoms): 4 s on 16 vCPUs (AMD EPYC).", "rev-vdW-DF2 single point of the bulk crystal in our DFT code, with a search for lower electronic states (8 atoms): 5 s on 16 vCPUs (AMD EPYC).", "RPBE single point of the bulk crystal in our DFT code, with a search for lower electronic states (8 atoms): 4 s on 16 vCPUs (AMD EPYC).", "HSE06-D3(BJ) single point of the bulk crystal in our DFT code, with a search for lower electronic states (8 atoms): 83 s on 16 vCPUs (AMD EPYC).", "ωB97M-V single point of the bulk crystal in our DFT code, with a search for lower electronic states (8 atoms): 22 s on one H200."]}